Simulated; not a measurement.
{"material": "amorphous Hf₀.₇Nd₀.₃O₁.₃₅N₀.₃₄ on 4H-SiC", "family": "amorphous insulators on GaN and silicon carbide", "design": {"channel": "4H-SiC", "host": "Hf", "guest": "Nd", "share": 0.3, "nitrogen": 0.2}, "what": "one cell of amorphous Hf₀.₇Nd₀.₃O₁.₃₅N₀.₃₄", "formula": "Hf26Nd11N13O49", "method": "Quenched from the melt with the learned potential PET-MAD, which also gave the vibrations, and relaxed with its cell in r²SCAN (our DFT code). The gap with vibrations is from one snapshot, so its difference from the gap at rest is noisy. A gap is at Γ. It passes over one filled level for every 20 anions, and up to as many empty ones that are spread over fewer than ten atoms. The optical permittivity is from r²SCAN in VASP.", "check_against_measurements": {"summary": "Barriers for holes were compared with 18 photoemission values from three groups, mostly of simple oxides on GaN. A change of insulator within one group's values was 0.63 eV off, against 1.03 eV for predicting no change, but among the metal oxides alone it was hardly better than predicting no change. Barriers for electrons failed the same check (1.6 eV off, no better than no change), and oxynitrides, the interface's own dipole and the other properties are unchecked.", "properties": {"barrier for holes": {"bar": "missed, with an error in a change of 0.63 eV, where 0.5 was allowed and predicting no change gives 1.03", "least_change_taken_as_resolved": "0.65 eV"}}, "failed": {"barrier for electrons": "an error in a change of 1.63 eV, against a bar of 0.50 and 1.60 for predicting no change"}}, "known_limit": "Against 12 measured cases on GaN and SiC, ten of this method's conduction edges were within about 0.8 eV, as often high as low. MgO's was about 3 eV too low, and that of an oxide of Al and Ti 1.5 eV too high. So a change in the barrier for electrons between insulators was no better than predicting none. Where our DFT code holds a lanthanide's 4f shell in the core, it uses pslibrary's PAW files with an added f projector. That projector was set by agreement with VASP, so a repeat in VASP isn't wholly independent.", "caveats": ["The learned potential treated Nd as La. DFT has Nd with its 4f shell in the core, so the edges leave out any 4f levels.", "By our own rule, a cell is partly crystallised if its cations' strongest Bragg peak is over half a perfect crystal's. Glassy ones have 0.15 to 0.4 of it, and some lie between.", "The hybrid's gaps of these glasses can miss those of real films by about 2 eV either way. Silica's is 9.9 eV against a measured 8.9 (Afanas'ev and Stesmans, 2000), and MgO's barriers on GaN are 2.3 eV for holes and 0.1 for electrons, against a measured 1.2 and 2.8 (Supardan and colleagues, 2019)."], "quench_ps": 13.8, "partly_crystallised": false, "density_g_cm3": 8.629, "optical_permittivity_zz": 4.646, "gap_ev": {"r2scan": 3.527, "hse06": 4.35, "dielectric_dependent_pbe0": 4.819, "dielectric_dependent_pbe0_with_vibrations": 4.699}, "cations": {"Hf": {"anions_around": 5.923, "median_bond_angstrom": 2.113}, "Nd": {"anions_around": 7.0, "median_bond_angstrom": 2.478}}, "largest_force_left_ev_angstrom": 0.024, "structure_from_learned_potential": {"lattice_angstrom": [[11.218, 0.0, 0.0], [0.0, 11.218, 0.0], [0.0, 0.0, 11.218]], "sites_fractional": [["O", 0.9435, 0.9284, 0.6809], ["Hf", 0.9209, 0.0673, 0.3173], ["Hf", 0.0505, 0.3918, 0.7282], ["O", 0.783, 0.9829, 0.4162], ["N", 0.3298, 0.1757, 0.9572], ["O", 0.7387, 0.1641, 0.6201], ["O", 0.1813, 0.2923, 0.115], ["Hf", 0.3838, 0.2563, 0.1167], ["O", 0.1092, 0.2893, 0.5892], ["O", 0.479, 0.8856, 0.8276], ["Hf", 0.4128, 0.0228, 0.3833], ["O", 0.8595, 0.6077, 0.9368], ["O", 0.0127, 0.518, 0.1544], ["O", 0.0679, 0.4402, 0.9031], ["N", 0.857, 0.2137, 0.2179], ["Hf", 0.4301, 0.5463, 0.0701], ["O", 0.4651, 0.8531, 0.0738], ["O", 0.636, 0.1862, 0.8708], ["Hf", 0.1827, 0.4585, 0.203], ["O", 0.8712, 0.6997, 0.684], ["O", 0.9241, 0.5221, 0.406], ["Hf", 0.3018, 0.8265, 0.1452], ["O", 0.9208, 0.2062, 0.4472], ["O", 0.3718, 0.4185, 0.2094], ["Nd", 0.3752, 0.6852, 0.4064], ["O", 0.7499, 0.7377, 0.4588], ["O", 0.8803, 0.9331, 0.1977], ["N", 0.1109, 0.5285, 0.6357], ["Hf", 0.6724, 0.1861, 0.2292], ["Nd", 0.487, 0.3753, 0.3997], ["Hf", 0.7766, 0.5462, 0.1008], ["Nd", 0.9673, 0.2665, 0.0251], ["N", 0.5658, 0.2612, 0.1103], ["O", 0.6448, 0.4369, 0.7913], ["O", 0.7083, 0.9015, 0.6282], ["O", 0.2533, 0.0134, 0.745], ["O", 0.3606, 0.6619, 0.1883], ["Hf", 0.6205, 0.3368, 0.948], ["O", 0.2407, 0.5097, 0.0345], ["O", 0.4163, 0.636, 0.915], ["O", 0.4356, 0.3955, 0.9574], ["Nd", 0.0896, 0.7242, 0.6498], ["Hf", 0.6402, 0.732, 0.6158], ["O", 0.4642, 0.0446, 0.5723], ["Nd", 0.44, 0.5222, 0.7252], ["Hf", 0.0367, 0.9245, 0.104], ["Hf", 0.0146, 0.6548, 0.2974], ["O", 0.2969, 0.3036, 0.4435], ["Hf", 0.5556, 0.7508, 0.9381], ["Nd", 0.0763, 0.6405, 0.9802], ["O", 0.0899, 0.343, 0.3304], ["Hf", 0.6957, 0.3381, 0.6326], ["O", 0.5884, 0.1631, 0.3899], ["N", 0.1739, 0.57, 0.3515], ["Hf", 0.1833, 0.4459, 0.4898], ["Nd", 0.5332, 0.0382, 0.9768], ["O", 0.6413, 0.0321, 0.1655], ["N", 0.6575, 0.6964, 0.7929], ["O", 0.5622, 0.5737, 0.3738], ["N", 0.6097, 0.6003, 0.063], ["Hf", 0.8972, 0.3488, 0.347], ["Hf", 0.8721, 0.8634, 0.5257], ["O", 0.7842, 0.3841, 0.0065], ["Nd", 0.6867, 0.8474, 0.2327], ["N", 0.3189, 0.8826, 0.312], ["Hf", 0.2001, 0.1845, 0.3238], ["O", 0.5195, 0.3314, 0.6072], ["Hf", 0.19, 0.0742, 0.9037], ["Hf", 0.3497, 0.8634, 0.7034], ["O", 0.2427, 0.755, 0.7812], ["Hf", 0.7864, 0.5656, 0.7771], ["Hf", 0.2393, 0.3488, 0.9174], ["Hf", 0.157, 0.9192, 0.4021], ["N", 0.3646, 0.1458, 0.2535], ["O", 0.9886, 0.8264, 0.957], ["N", 0.244, 0.0692, 0.4598], ["O", 0.3517, 0.5124, 0.5254], ["Hf", 0.6392, 0.0407, 0.5249], ["O", 0.2431, 0.8244, 0.5425], ["N", 0.1126, 0.2282, 0.8313], ["Nd", 0.3146, 0.1954, 0.6353], ["N", 0.1088, 0.7661, 0.1778], ["N", 0.0926, 0.0433, 0.2589], ["O", 0.4642, 0.7339, 0.6122], ["O", 0.8684, 0.3956, 0.712], ["Hf", 0.7401, 0.561, 0.4028], ["O", 0.7384, 0.3751, 0.4612], ["O", 0.2147, 0.938, 0.0292], ["O", 0.7562, 0.4415, 0.2512], ["O", 0.5587, 0.913, 0.4017], ["Nd", 0.8266, 0.8578, 0.8425], ["O", 0.6852, 0.8709, 0.9881], ["O", 0.0198, 0.0712, 0.9904], ["Nd", 0.9691, 0.1315, 0.6288], ["O", 0.0108, 0.7718, 0.4406], ["O", 0.2896, 0.3872, 0.7538], ["O", 0.8242, 0.666, 0.2363], ["O", 0.6878, 0.5532, 0.5941], ["O", 0.999, 0.9919, 0.4754]]}, "structure_after_r2scan": {"lattice_angstrom": [[11.076, -0.021, 0.015], [-0.021, 11.386, -0.102], [0.015, -0.102, 10.979]], "sites_fractional": [["O", 0.9353, 0.9384, 0.6869], ["Hf", 0.9196, 0.0699, 0.3171], ["Hf", 0.0493, 0.3877, 0.7279], ["O", 0.7796, 0.9845, 0.4155], ["N", 0.3344, 0.1762, 0.952], ["O", 0.7436, 0.1645, 0.624], ["O", 0.1814, 0.2981, 0.1118], ["Hf", 0.3842, 0.2563, 0.1183], ["O", 0.1103, 0.286, 0.5872], ["O", 0.4671, 0.8807, 0.8377], ["Hf", 0.4146, 0.0247, 0.3838], ["O", 0.8676, 0.6088, 0.9268], ["O", 0.0149, 0.5243, 0.1505], ["O", 0.0676, 0.4338, 0.9061], ["N", 0.8592, 0.2158, 0.2159], ["Hf", 0.4359, 0.5452, 0.0698], ["O", 0.4756, 0.8491, 0.088], ["O", 0.6426, 0.1776, 0.8782], ["Hf", 0.1844, 0.4644, 0.2009], ["O", 0.8757, 0.7048, 0.6755], ["O", 0.9217, 0.5262, 0.4082], ["Hf", 0.3037, 0.824, 0.1467], ["O", 0.9198, 0.2112, 0.4483], ["O", 0.3718, 0.4194, 0.2133], ["Nd", 0.3703, 0.6831, 0.4073], ["O", 0.745, 0.7427, 0.4537], ["O", 0.8792, 0.9331, 0.1969], ["N", 0.1131, 0.5224, 0.6398], ["Hf", 0.672, 0.1855, 0.2326], ["Nd", 0.4891, 0.3801, 0.4028], ["Hf", 0.7844, 0.5479, 0.0939], ["Nd", 0.9723, 0.2667, 0.0249], ["N", 0.5682, 0.2696, 0.1188], ["O", 0.6466, 0.4356, 0.7904], ["O", 0.7021, 0.9016, 0.6334], ["O", 0.2506, 0.008, 0.7447], ["O", 0.3586, 0.6594, 0.1885], ["Hf", 0.6257, 0.3303, 0.9484], ["O", 0.2447, 0.5105, 0.0293], ["O", 0.4186, 0.6332, 0.9119], ["O", 0.4409, 0.3937, 0.9572], ["Nd", 0.0836, 0.7109, 0.633], ["Hf", 0.6303, 0.7362, 0.6114], ["O", 0.4637, 0.0524, 0.5752], ["Nd", 0.4485, 0.5135, 0.7236], ["Hf", 0.0372, 0.9224, 0.1006], ["Hf", 0.0134, 0.6583, 0.2942], ["O", 0.3021, 0.2998, 0.4483], ["Hf", 0.5582, 0.7502, 0.9408], ["Nd", 0.0838, 0.6415, 0.9699], ["O", 0.093, 0.3487, 0.3302], ["Hf", 0.698, 0.3342, 0.6286], ["O", 0.5853, 0.162, 0.394], ["N", 0.1739, 0.5741, 0.3589], ["Hf", 0.1895, 0.4427, 0.4917], ["Nd", 0.5337, 0.0318, 0.9783], ["O", 0.6377, 0.034, 0.1664], ["N", 0.6591, 0.6981, 0.7896], ["O", 0.5574, 0.577, 0.3701], ["N", 0.6157, 0.604, 0.0606], ["Hf", 0.8978, 0.3518, 0.3475], ["Hf", 0.8688, 0.8686, 0.5283], ["O", 0.7911, 0.3832, 0.0015], ["Nd", 0.6864, 0.8497, 0.2333], ["N", 0.3185, 0.8815, 0.3159], ["Hf", 0.1984, 0.1846, 0.3284], ["O", 0.5192, 0.3316, 0.61], ["Hf", 0.1901, 0.0733, 0.9052], ["Hf", 0.3316, 0.8499, 0.7169], ["O", 0.2138, 0.749, 0.7935], ["Hf", 0.7857, 0.5682, 0.7656], ["Hf", 0.2426, 0.3475, 0.9148], ["Hf", 0.1562, 0.9219, 0.4052], ["N", 0.3606, 0.143, 0.2504], ["O", 0.9938, 0.8238, 0.953], ["N", 0.2441, 0.0693, 0.4632], ["O", 0.3592, 0.5105, 0.5235], ["Hf", 0.6379, 0.0411, 0.5312], ["O", 0.2397, 0.8216, 0.5475], ["N", 0.1113, 0.224, 0.8279], ["Nd", 0.3127, 0.192, 0.6382], ["N", 0.1113, 0.7637, 0.1725], ["N", 0.0929, 0.0422, 0.2618], ["O", 0.4526, 0.7263, 0.6203], ["O", 0.8667, 0.3966, 0.7027], ["Hf", 0.7381, 0.5669, 0.3968], ["O", 0.7277, 0.3758, 0.4533], ["O", 0.2212, 0.9409, 0.0321], ["O", 0.7627, 0.4477, 0.2451], ["O", 0.5579, 0.9106, 0.4059], ["Nd", 0.8303, 0.8476, 0.8404], ["O", 0.686, 0.8756, 0.9844], ["O", 0.0198, 0.0709, 0.9935], ["Nd", 0.9661, 0.1329, 0.634], ["O", 0.0084, 0.7791, 0.4378], ["O", 0.2919, 0.3844, 0.7487], ["O", 0.8246, 0.6716, 0.2333], ["O", 0.6858, 0.56, 0.5905], ["O", 0.996, 0.9967, 0.4793]]}, "run_times": ["r²SCAN and HSE06 on the channel's crystal in our DFT code (8 atoms): 8 s on 16 vCPUs (Intel Xeon).", "melt, quench and vibrations of the glass with PET-MAD, 6 runs (99 atoms): 1,152 to 2,224 s each on 4 vCPUs (AMD EPYC, Intel Xeon).", "r²SCAN relaxation of the glass in our DFT code, 6 runs (99 atoms): 257 to 959 s each on 16 vCPUs (Intel Xeon).", "levels of the glass in our DFT code, once with HSE06 and twice with dielectric-dependent PBE0, 6 runs (99 atoms): 677 to 1,333 s each on 16 vCPUs (Intel Xeon).", "melt and quench of the insulator on the channel with PET-MAD, 10 runs (270 atoms): 769 to 2,527 s each on 16 vCPUs (AMD EPYC, Intel Xeon).", "r²SCAN relaxation of the stack in our DFT code, 10 runs (366 atoms): 341 to 886 s each on 16 vCPUs (Intel Xeon)."]}